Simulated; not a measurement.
{"formula": "Fr2LiMnH6", "space_group": "P-3m1", "property": "relaxed structure and formation energy", "method": {"name": "r²SCAN", "program": "dft", "known_error": "On compounds other than oxides and halides in our tests, it missed measured formation enthalpies by 0.06 eV per atom and volumes by 1.6% on average."}, "notes": ["DFT took every step of the relaxation. No distortion of lower symmetry was looked for, except any that an order of spins or orbitals brings, so the crystal may be unstable against one.", "The values with spin–orbit coupling rest on a further run, with no atom moved and the spins started along c. All the others leave it out.", "The hull is built from a list of measured and predicted phases of these elements, in the same method. Most of those were relaxed by a learned potential and then loosely by DFT, which in a few left the potential's cell as it was.", "The formation energy leaves out zero-point energy, which matters with so much hydrogen.", "Our list of phases has no other structure of this formula, so none was compared.", "Nearly all the compounds of Fr from which the hull is built are copies of like elements' compounds, so a missing competing phase is likelier than usual.", "Francium has no stable isotope, so this crystal is radioactive.", "Its gap is called direct or indirect in the zone of the magnetic cell, which is twice as large as the crystal's primitive cell and folds its bands.", "r²SCAN can choose the wrong magnetic order, or give one to a crystal that really has none."], "caution": "Some of these results are doubtful; see the notes after them.", "structure": {"cell": {"a": 6.339, "c": 4.928}, "sites": [["Fr", "2d", "1/3", "2/3", 0.2356], ["Li", "1a", 0, 0, 0], ["Mn", "1b", 0, 0, 0.5], ["H", "6i", 0.1223, 0.8777, 0.7019]], "relaxed_in": "r²SCAN", "before_relaxation": {"source": "a guess, made by putting other elements into another crystal's structure, with its cell estimated from like compounds, by learned potentials and a fit to DFT's volumes", "space_group": "P-3m1", "cell": {"a": 6.25, "c": 4.98}, "sites": [["Fr", "2d", "1/3", "2/3", 0.238], ["Li", "1a", 0, 0, 0], ["Mn", "1b", 0, 0, 0.5], ["H", "6i", 0.1245, 0.8755, 0.7026]]}}, "values": {"formation_energy_eV_per_atom": -0.267, "energy_above_hull_meV_per_atom": 0, "band_gap_eV": 0.87, "gap_is_direct": false, "least_direct_gap_eV": 0.91, "density_g_per_cm3": 4.98, "volume_Å3_per_atom": 17.15, "magnetic_order": "antiferromagnetic", "kind_of_order_is_decided_in_this_method": false, "net_moment_μB_per_formula_unit": 0.0, "formation_energy_with_spin_orbit_eV_per_atom": -0.269, "band_gap_with_spin_orbit_eV": 0.86, "dimensions_of_bonding": 3, "is_polar": false, "nearest_neighbours_Å": {"Mn–H": 1.67, "Li–H": 1.99, "Fr–H": 3.22}, "neighbours": {"Fr": "12 H (6 at 3.22, 3 at 3.26 and 3 at 3.51 Å) [distorted FrH₁₂ anticuboctahedron]", "Li": "6 H at 1.99 Å", "Mn": "6 H at 1.67 Å [MnH₆ octahedron]", "H": "1 Mn at 1.67 Å, 1 Li at 1.99 Å and 4 Fr (2 at 3.22, 1 at 3.26 and 1 at 3.51 Å)"}, "shortest_distances_of_other_pairs_Å": {"Li–Mn": 2.46, "Fr–Li": 3.84, "Fr–Mn": 3.88}, "lowest_mixture_of_other_formulas": [{"formula": "Fr2MnH6", "space_group": "P6_3mc", "share_of_atoms": 0.552, "formation_energy_eV_per_atom": -0.173, "structure_is_by_analogy": true}, {"formula": "Fr3MnH5", "space_group": "I4/mcm", "share_of_atoms": 0.232, "formation_energy_eV_per_atom": -0.208, "structure_is_by_analogy": true}, {"formula": "LiH", "space_group": "Fm-3m", "share_of_atoms": 0.2, "formation_energy_eV_per_atom": -0.468, "structure_is_from": "the Materials Project"}, {"formula": "Mn4H", "space_group": "Ccce", "share_of_atoms": 0.016, "formation_energy_eV_per_atom": -0.026, "structure_is_from": "Alexandria"}], "energy_above_that_mixture_meV_per_atom": -29}, "notes_on_the_results": {"notes": ["The lowest orders that were compared lie within 1 meV per magnetic atom of each other, so in this method the crystal would order only below about 10 K, if at all, unless other pairs of spins couple more strongly.", "Through its 6 H, Li shares faces with 2 Mn. Through its 6 H, Mn shares faces with 2 Li. That count leaves out Fr.", "The formation energy is relative to bcc Fr (a calculated form, as the solid has never been made), bcc Li, antiferromagnetic δ-Mn (lower in r²SCAN than its usual form) and H₂ molecules.", "The relaxed crystal is itself among the listed phases, one built by analogy with a form of Cs₂LiMnH₆.", "The magnetic order is undecided, since the lowest states are too close to rank with confidence.", "The gap depends on the order: in r²SCAN and on the same k-points, another state, with a net moment of 2.0 μB per formula unit, has a gap that is 0.06 eV narrower.", "A non-collinear magnetic order, of which none was calculated, is likely to be lower.", "Without a U, the gap in r²SCAN of a compound with moments on an open d shell can be several times too narrow."]}, "run_times": {"relaxation_and_ground_state": ["r²SCAN single point, 10 runs: from 3 s (10 atoms, 150 k-points, light settings) to 22 s (20 atoms, 75 k-points, spin-polarised, light settings) on 4 vCPUs (AMD EPYC), summing to 2.0 min.", "r²SCAN single point, 5 runs (spin-polarised): from 14 s (20 atoms, 72 k-points, light settings) to 3.7 min (40 atoms, 96 k-points, light settings) on 16 vCPUs (AMD EPYC), summing to 6.9 min.", "r²SCAN relaxation (10 atoms, 252 k-points, spin-polarised, 4 steps): 15 s on 16 vCPUs (AMD EPYC).", "r²SCAN single point with band energies, 4 runs (20 atoms, spin-polarised): from 7 s (36 k-points, bands at 13 k-points) to 22 s (126 k-points, bands at 126 k-points) on 16 vCPUs, summing to 59 s.", "r²SCAN+SOC single point with band energies (20 atoms, 36 k-points, bands at 13 k-points): 48 s on 16 vCPUs (AMD EPYC).", "Together these used 2.5 vCPU-hours."]}}